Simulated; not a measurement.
{"fragment": "RuOF4", "formula": "RuOF4", "covered_by": "Al*, 14 in the cell, or 13.8 a nm²", "face": "Ru(0001)", "about": "Part of a network of reactions for the thermal atomic layer deposition of Ru on itself. The slab was cut from the crystal at rev-vdW-DF2's lattice (a = 2.711, c = 4.276 Å), and is 6.4 Å thick, with its lowest 50% of atoms held. In rev-vdW-DF2's tests of this slab with Cl, CO and an adatom, a finer k-mesh than the energies' moved an energy of adsorption by up to 0.01 eV (0.5%), a wider cell (where the site was the same) by 0.01 eV (0.6%), and more held layers by 0.07 eV (3.3%), where the percentages are of those energies' mean size.", "method": "Plane-wave PAW DFT in our DFT code. rev-vdW-DF2 made the structures and vibrations, from starts that learned potentials proposed, and r²SCAN+rVV10, optB88-vdW and RPBE are single points on those structures. optB88-vdW is close kin to rev-vdW-DF2, so their agreement shows little. RPBE has no dispersion, so it binds large fragments too weakly, to the slab and to each other. A star marks what is adsorbed. Energies are electronic, with no zero-point energy unless they say so. PET-MAD ran with D3 dispersion. The slab is Ru64, with its lowest 32 atoms held, in a cell of 1.02 nm² by 25 Å, with a dipole correction. Its k-mesh is 2×2 shifted for structures and 3×3 shifted for energies, which are extrapolated from a Gaussian smearing of 0.2 eV. Each energy had a search for lower electronic states. rev-vdW-DF2's also tested for a magnet, and the other methods have spin only where it found one. In a bond or a structure the slab's atoms are marked (s) and the layer's (l), and z is from the slab's highest atom under the layer alone. Atoms count as bonded within 1.22 times the sum of their covalent radii plus 0.1 Å, and hollows of different stacking aren't told apart. Wavenumbers are with the slab held still, so by the reduced mass the stretch of a bond to one of its atoms is too low, by up to about half where that atom is much the lighter. The layer is held still too, so the stretch of a heavy atom's bond to one of its light atoms can be several times too low. The layer serves as the surface. Its atoms stay near their places in the lowest arrangement found in which all touch the slab, and none of the slab's moves by over about 1.8 Å. Each energy is taken against that layer alone. Whatever the equation names is added to the whole layer. Whether such a layer would form, or last at a process's temperature, isn't tested here.", "the_layer_alone_in_rev-vdW-DF2": {"copies_by_their_bonds": {"Al to 3 Ru": 14}, "contacts_of_bonding_length_between_copies": {"Al–Al": 36}}, "known_errors": ["Against 9 binding energies of H, O and small molecules on Ru, Rh and Ir, derived from measurements, the mean absolute error was 0.33 eV (29% of the mean size) in rev-vdW-DF2, 0.49 (43%) in r²SCAN+rVV10, 0.33 (29%) in optB88-vdW and 0.29 (25%) in RPBE. In rev-vdW-DF2, all of them were too strong. RPBE's error is mostly that of NH₃ and two alkanes, which it binds too weakly or not at all. In rev-vdW-DF2, 7 differences between them of over 0.2 eV (0.61 on average) were 25% off, and 100% had the right sign. So rev-vdW-DF2 missed our pass mark (0.2 eV and 25%, with differences under 50% off and 85% right in sign). Trends between faces are barely tested. No measured case had a halogen, a precursor or a large ligand, or was on Mo or a compound.", "In all 26 whole reactions that were checked against tabulated enthalpies (of metal halides, carbonyls and RuO₄), all four methods put the way from the gaseous precursor to the film too far uphill, by a mean 1.6 to 1.9 eV a molecule (47% to 57% of the mean size). Their spread doesn't show this error, and how it's shared among the steps is unknown.", "That check is of clean faces. Among spectators only two values were checked, water's binding among O on Ru and CO's barrier to burning among O on Rh (with 0.44 of a layer, against the measured 0.5), and the mean absolute error was 0.18 eV (20% of the mean size) in rev-vdW-DF2, 0.33 (37%) in r²SCAN+rVV10, 0.18 (21%) in optB88-vdW and 0.27 (30%) in RPBE. These are too few for a pass.", "A lower arrangement may exist. A fragment that is no step's reactant has seldom had such a start.", "Of 161 random states and tops on covered faces, a search twice as long from another seed found one lower by over 0.1 eV for 29 (18%), by 1.12 eV at most, and only a higher one for 25. It found one for 1 of the 2 that had none.", "In 14 random cases with no spin in the narrower cells, VASP's r²SCAN+rVV10 gave the saddles' heights over their two ends within 0.008 eV of this program's on average (1.0% of their mean size), and 0.04 eV at worst."], "search": "The learned potential PET-MAD relaxed 112 starts, and then 96 changes to the lowest. The starts brought the free molecule down onto the layer, and as that could bond its centre to the surface, 72 more were docked. Another learned potential relaxed the lowest again, with more starts. DFT relaxed 5 of the proposed structures.", "reaction": "RuOF4(g) → RuOF4*", "its_energy_eV": {"covered": {"rev-vdW-DF2": -7.81, "r²SCAN+rVV10": -8.73, "optB88-vdW": -8.08, "RPBE": -6.35, "range": "2.38 eV, 31% of their mean size (0.92 eV without RPBE)", "signs": "agree"}, "clean": {"rev-vdW-DF2": -4.61, "r²SCAN+rVV10": -5.4, "optB88-vdW": -4.69, "RPBE": -2.98}}, "rise_from_the_clean_face_eV": {"rev-vdW-DF2": -3.2, "r²SCAN+rVV10": -3.33, "optB88-vdW": -3.4, "RPBE": -3.37, "range": "0.20 eV, 6% of their mean size (0.20 eV without RPBE)", "signs": "agree"}, "in_rev-vdW-DF2": {"bonded": "Ru to 4 Al; F to 1 Al (×3); O to 2 Al", "bonded_on_the_clean_face": "Ru to 3 Ru; F to 1 Ru (×3); O to 2 Ru", "bonds_to_the_slab_Å": {"Ru1–Al(l)": [2.62, 2.66, 2.68, 2.97], "F2–Al(l)": [1.76], "F3–Al(l)": [1.76], "F5–Al(l)": [1.8], "O6–Al(l)": [1.82, 1.83]}, "own_bonds_Å": {"Ru1–F2": 2.26, "Ru1–F3": 2.12, "Ru1–F4": 1.89, "Ru1–F5": 2.1, "Ru1–O6": 2.04}, "bader_charge_e": -3.81, "bader_charges_e": {"Ru1": 0.68, "F2": -0.84, "F3": -0.81, "F4": -0.54, "F5": -0.81, "O6": -1.49}, "work_function_eV": {"the_layer_alone": 4.55, "with_it": 5.75}, "structure_Å": "Ru1 0.00 0.00 3.55; F2 1.70 -1.46 3.79; F3 1.43 1.56 3.65; F4 0.10 0.08 5.43; F5 -1.43 -1.52 3.82; O6 -1.47 1.39 3.30; Al(l) 1.48 -1.57 2.05; Al(l) -2.53 0.53 2.09; Al(l) 1.58 1.38 1.91; Al(l) -1.19 -1.89 2.07; Al(l) -1.03 2.67 2.07"}, "doubts": ["Some of these results are doubtful; see the notes after them."], "notes_on_the_results": {"doubts": ["In rev-vdW-DF2 2 of 5 starts of RuOF4* didn't stay as they were. The lowest of those became RuF* + 3 F* + O*, 3.94 eV below the given state, which may be short-lived.", "On PET-MAD 101 of 112 starts of RuOF4* broke up, so it may split as it lands. Its state is only the lowest that stayed whole."]}, "run_times": ["a search for a fragment's layers with the learned potential PET-MAD (84 atoms): 786 s on 16 vCPUs (AMD EPYC).", "anneals by molecular dynamics, and relaxations with a learned potential, and not DFT (78 atoms): 122 s on one shared H100.", "relaxations with a learned potential, and not DFT, 2 runs (78 to 84 atoms): 1 to 42 s each on one shared H100.", "rev-vdW-DF2 relaxation of a slab in our DFT code, 8 runs (78 to 84 atoms): 26 to 574 s each on 16 vCPUs (AMD EPYC, Intel Xeon).", "rev-vdW-DF2 single point on a slab in our DFT code, with a search for lower electronic states, 4 runs (78 to 84 atoms): 35 to 893 s each on 16 vCPUs (AMD EPYC, Intel Xeon).", "a search for a fragment's poses with the learned potential PET-MAD (84 atoms): 1,753 s on 16 vCPUs (AMD EPYC).", "r²SCAN+rVV10 single point on a slab in our DFT code, with a search for lower electronic states, 2 runs (78 to 84 atoms): 201 to 270 s each on 16 vCPUs (Intel Xeon).", "optB88-vdW single point on a slab in our DFT code, with a search for lower electronic states, 2 runs (78 to 84 atoms): 75 to 203 s each on 16 vCPUs (AMD EPYC, Intel Xeon).", "RPBE single point on a slab in our DFT code, with a search for lower electronic states, 2 runs (78 to 84 atoms): 59 to 206 s each on 16 vCPUs (Intel Xeon).", "rev-vdW-DF2 force constants of an adsorbate by finite differences in our DFT code (84 atoms): 814 s on 16 vCPUs (AMD EPYC)."]}